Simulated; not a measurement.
{"formula": "KO3", "space_group": "I4/mcm", "property": "effective masses", "method": {"name": "r²SCAN without spin–orbit coupling or phonons, as the bare bands' conductivity masses, averaged over each edge's carriers at 300 K", "program": "The DFT code and BoltzTraP2 26.3.1", "known_error": "We have no test on magnets or on bands as narrow as its electrons' and holes', whose masses depend strongly on the functional, and whose real carriers often hop as small polarons."}, "notes": ["A carrier's mass is the harmonic mean over directions.", "The distance to the next band is the least at one k-point, among the states within 0.1 eV of the edge.", "The moments are held in their order, which a real crystal may have lost at 300 K. Another order, even of nearly the same energy, can halve or double a heavy mass.", "Values are capped at 50 mₑ. A heavier mass is only rough, and the interpolation's noise can make it far too light.", "Coordinates of k are in the reciprocal axes of the conventional cell.", "The remaining notes are on the crystal's structure and ground state.", "Where the moments lie on non-metals, the gap in r²SCAN can be far narrower than a hybrid functional's.", "r²SCAN can choose the wrong magnetic order, or give one to a crystal that really has none."], "caution": "Some of these results are doubtful; see the notes after them.", "structure": {"cell": {"a": 8.614, "c": 7.066}, "sites": [["K", "4a", 0, 0, 0.25], ["K", "4b", 0, 0.5, 0.25], ["O", "8h", 0.22, 0.72, 0], ["O", "16k", 0.0665, 0.7507, 0]], "relaxed_in": "r²SCAN", "starting_structure": "a measured one from the Crystallography Open Database"}, "values": {"electron_mass_mₑ": 36, "electron_masses_by_direction_mₑ": {"in the ab plane": 50, "along c": 23}, "electron_density_of_states_mass_mₑ": 19, "effective_density_of_conduction_states_at_300_K_per_cm3": 2.2e+21, "conduction_bottom_at": "near k = (0, 0, 0.55)", "distance_to_the_next_conduction_band_of_its_spin_eV": 0.0, "hole_mass_mₑ": "over 50", "hole_masses_by_direction_mₑ": {"in the ab plane": "over 50", "along c": "over 50"}, "hole_density_of_states_mass_mₑ": 30, "effective_density_of_valence_states_at_300_K_per_cm3": 4e+21, "valence_top_at": "zone-boundary point k = (1, 0, 0)", "distance_to_the_next_valence_band_of_its_spin_eV": 0.01}, "ground_state": {"method": "r²SCAN", "program": "dft", "energy_above_hull_meV_per_atom": 45, "magnetic_order": "antiferromagnetic"}, "notes_on_the_results": {"notes": ["Holes, whose edge lies at the zone-boundary point k = (1, 0, 0): 89 mₑ in the ab plane and 120 along c, with a harmonic mean of 96. Their density-of-states mass, with all bands and valleys, is 29.6 mₑ. At the edge's own wavevector, the next band of its spin lies 0.09 eV lower. Among the states within 0.1 eV of the edge, that vertical distance falls to about 0.01 eV.", "The gap of these bands, 1.73 eV, is well under HSE06's, 3.36, so their edges may be other states than the real ones, or have other shapes."]}, "run_times": {"this_property": ["r²SCAN single point with band energies, 5 runs (16 atoms, 144 k-points, spin-polarised): from 11 s (bands at 1 k-point) to 40 s (bands at 320 k-points) on 16 vCPUs (AMD EPYC), summing to 1.9 min.", "BoltzTraP2, band interpolation and Boltzmann transport (16 atoms, 8 bands, 89 irreducible k-points): 5 s on 4 vCPUs (AMD EPYC).", "Together these used 30 vCPU-minutes."]}}